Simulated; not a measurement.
{"formula": "La2Pd6As", "space_group": "R-3m", "property": "optical response and colour of a metal", "method": {"name": "r²SCAN", "program": "dft", "known_error": "In our tests on 21 metals, its reflectance near 633 nm missed the measured one by 4 percentage points in the median, but by 19 to 28 in copper, TiN and AuAl₂, and in an earlier test by 38 in VN."}, "notes": ["The spectrum is that of independent particles, without local fields or spin–orbit coupling. The free electrons' damping isn't calculated, but taken as 0.1 eV. The transitions between bands are smeared by 0.1 eV, and their lifetimes, which would smooth peaks and dips, are left out.", "A reflectance is a flat surface's at normal incidence, and the colour is that of its mirror reflection in daylight. They and ε are means over polarisations. The film is free-standing and has that mean ε, and the sunlight is AM1.5G. The sphere is far smaller than the wavelength, and a value for a range is a mean over photon energy.", "r²SCAN misplaces the f levels of La, so the transitions from or to them are unreliable.", "The lowest plasmon is taken as the first energy at which ε₁ rises through zero with an ε₂ under 2, or under 5 if that zero is sharp. The strongest peak of energy loss can lie far higher. Over 8 eV ε₁ often grazes zero, so the plasmon can be many eV wide, and another zero could have counted. Its energy hasn't been tested against measurement."], "caution": "The crystal's structure or ground state is in some doubt; see the notes after the results.", "structure": {"cell": {"a": 5.786, "c": 17.79}, "sites": [["La", "6c", 0, 0, 0.268], ["Pd", "18h", 0.1622, 0.8378, 0.563], ["As", "3a", 0, 0, 0]], "relaxed_in": "r²SCAN", "starting_structure": "a guess, made by putting other elements into another crystal's structure, and relaxing or resizing it with learned potentials"}, "values": {"unscreened_plasma_energy_of_free_electrons_eV": 3.5, "least_unscreened_plasma_energy_over_polarisations_eV": 3.18, "polarisation_of_plasmon_and_onset": "along c", "lowest_plasmon_eV": 10.64, "interband_onset_eV": null, "reflectance_percent": {"450 nm": 45, "550 nm": 49, "633 nm": 48, "650 nm": 48}, "permittivity_at_633_nm": {"ε1": 5.7, "ε2": 16}, "interband_ε2": {"0.5 eV": 61, "0.75 eV": 32, "1 eV": 16, "1.25 eV": 12, "1.5 eV": 14, "2 eV": 16, "3 eV": 13, "5 eV": 8.6}, "colour_CIELAB": {"L*": 75, "a*": -3, "b*": 3, "C*": 5}, "sunlight_absorbed_by_an_opaque_piece_percent": 48, "daylight_through_a_10_nm_film_percent": 26, "width_of_hyperbolic_range_eV": 0.0, "absorption_of_a_small_sphere_in_water_um2_per_um3": {"400 to 700 nm": 15, "700 to 1350 nm": 7.3}, "mean_interband_ε2_from_800_to_2500_nm": 23}, "ground_state": {"method": "r²SCAN", "program": "dft", "energy_above_hull_meV_per_atom": 26, "magnetic_order": "none"}, "notes_on_the_results": {"notes": ["The free electrons' plasma energy is 3.50 eV (3.2 across c and 4.1 along c). The plasmon is given for light polarised along c, where the crystal conducts best. That polarisation's ε₁ first rises through zero at 1.37 eV, but with an ε₂ of 12 that is too damped to count as a plasmon. The lowest zero that is sharp, or has little loss, is the plasmon at 10.64 eV.", "Up to 8 eV, the mean ε₂ of the transitions between bands has a local peak of 17 at 2.2 eV. For light polarised along c, the ε₂ of the transitions between bands is already over 1 at 0.3 eV, the lowest energy that is looked at, so no onset is given. A clear window, in which it stays under 1 just above the plasmon, is looked for only where the plasmon lies under 5 eV.", "At 633 nm, by axis, ε is 9.4 + 17i across c and −1.6 + 16i along c. Depending on the polarisation, it reflects 45% across c and 52% along c, a contrast of 7 points.", "Between 0.5 and 5 eV, a small sphere of it in water absorbs with its most prominent peak at 1.25 eV, where its cross-section for each volume is 9.3 μm² per μm³ and ε is −5.2 + 11i for the polarisation that absorbs most. By 5 eV that cross-section has risen further, to 60. The sphere's plasmon needs ε₁ near −3.5 and a small ε₂.", "From 1.71 eV to 2.88 eV, ε₁ is negative for one polarisation and positive for another, and that is the widest of several such stretches. But to count as hyperbolic it has to be larger in size than ε₂ in both, and no such range is 0.05 eV wide. Within that stretch it comes nearest at 2.39 eV, where ε is 5.6 + 19i across c and −4.0 + 13i along c.", "The remaining notes are on the crystal's structure and ground state.", "Learned potentials relaxed some other structures of this formula and put them higher, and DFT didn't calculate them, so one may still be lower."]}, "run_times": {"this_property": ["r²SCAN single point with independent-particle optics (9 atoms, 432 k-points, 179 bands, k·p interpolation between the k-points): 1.9 min on 4 vCPUs (AMD EPYC)."]}}